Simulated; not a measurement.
{"formula": "Ba2YbRuO6", "space_group": "Fm-3m", "property": "magnetic ground state among collinear orders", "method": {"name": "r²SCAN", "program": "dft", "known_error": "On compounds of Ce, Yb and the actinides in our tests, it told rightly whether a magnet has a net moment or is an antiferromagnet in 29 of 41, and gave moments to 30 of 43 that have no magnetic order."}, "notes": ["The moments are spins alone, and a site's is that within a sphere whose radius is about 0.4 of its atom's shortest bond. That holds only a third to three quarters of a 4d or 5d ion's spin.", "r²SCAN binds trivalent Yb too weakly, by about 0.6 eV for each Yb atom beyond its usual error, and divalent YbCl₂ by 0.4, in our tests against measurement. It also puts Yb's filled 4f levels too high, which narrows the gap of a compound of divalent Yb or closes it.", "Beside the open 4f shell of trivalent Ce, Eu or Yb, the gap in r²SCAN usually opens at the 4f levels, and was 4 to 8 times too narrow in our tests on five oxides."], "caution": "Some of these results are doubtful; see the notes after them.", "structure": {"cell": {"a": 8.292}, "sites": [["Ba", "8c", 0.25, 0.25, 0.25], ["Yb", "4a", 0, 0, 0], ["Ru", "4b", 0.5, 0.5, 0.5], ["O", "24e", 0.264, 0, 0]], "relaxed_in": "r²SCAN", "starting_structure": "a calculated one from the Materials Project"}, "values": {"magnetic_order": "antiferromagnetic", "kind_of_order_is_decided_in_this_method": true, "net_moment_μB_per_formula_unit": 0.0, "site_moments_μB": {"Yb": [0.91, -0.91], "Ru": [1.54, -1.54], "O": [0.1, -0.1]}, "list_of_orders_from_another_structure_or_filling": [{"order": "the ground state's order (spins opposed in 2/3 of the Ru–Ru pairs at 5.86 Å and 2/3 of the Ru–Yb pairs at 4.15 Å)", "energy_meV_per_magnetic_atom": -33}, {"order": "spins opposed in 2/3 of the Ru–Ru pairs at 5.86 Å and 1/3 of the Ru–Yb pairs at 4.15 Å", "energy_meV_per_magnetic_atom": -32}, {"order": "spins opposed in half of the Ru–Ru pairs at 5.86 Å and half of the Ru–Yb pairs at 4.15 Å", "energy_meV_per_magnetic_atom": -25}, {"order": "Ru opposed to Yb (spins opposed in none of the Ru–Ru pairs at 5.86 Å and all of the Ru–Yb pairs at 4.15 Å)", "energy_meV_per_magnetic_atom": -7.9}, {"order": "parallel spins", "energy_meV_per_magnetic_atom": 0}]}, "ground_state": {"method": "r²SCAN", "program": "dft", "energy_above_hull_meV_per_atom": 0}, "notes_on_the_results": {"notes": ["By their coarse meshes of k-points, the list's energies can be several meV off.", "The runs in the list of orders had another structure, spin state or filling of the orbitals than the ground state, so their energies don't measure the coupling of its spins.", "Ru spins are opposed in 2/3 of the Ru–Ru pairs at 5.86 Å and in none at 8.29 Å. Yb spins are opposed in 2/3 of the Yb–Yb pairs at 5.86 Å and in none at 8.29 Å. The spins form alternating (110) layers, 2.9 Å apart.", "This is the lowest state found from 22 collinear starts. The list's distances and energies, per Yb or Ru atom, are from rougher runs with fewer k-points, on one structure close to the final one. With the two compared states relaxed and with the full k-points, this state lies 32 meV per Yb or Ru atom below parallel spins.", "Parallel spins gain 199 meV per Yb or Ru atom on leaving the crystal's symmetry, under which the electrons share a degenerate level's orbitals equally. That comes from filling some of those orbitals rather than others, together with the distortion, and mostly from the filling if the atoms hardly move. The comparison of the orders allows for it.", "A distortion to a lower symmetry shifts atoms by up to 0.02 Å, which is averaged out in the structure that is given.", "Its bands and formation energy have no values with spin–orbit coupling, since the further runs for that didn't find the crystal's gap again, even without the coupling.", "The sizes of their spin moments in μB with the coupling, and in brackets without it, are: Yb 0.83 (0.92), Ru 1.54 (1.55).", "The ground state leaves out spin–orbit coupling, which is strong on Ru, and can change or remove the moments, and with them the order and any gap."]}}